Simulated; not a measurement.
{"formula": "MgTi5Rh6", "space_group": "Immm", "property": "plasma frequency and Fermi velocity", "method": {"name": "r²SCAN", "program": "The DFT code and BoltzTraP2 26.3.1", "known_error": "In our tests on 28 metals, its plasma frequencies missed the measured ones by 13% in the median and were mostly too high, most of all in the magnets Fe and FeSn, at 1.7 and 2.6 times the measured."}, "notes": ["BoltzTraP2 interpolated the bands from 4098 irreducible k-points. The sums over the Fermi surface are at 300 K, without spin–orbit coupling. The plasma frequency is Drude's, unscreened. All electrons are taken to have one mean free path λ, which isn't calculated. Correlations that make electrons heavier are left out."], "structure": {"cell": {"a": 4.417, "b": 6.024, "c": 13.289}, "sites": [["Mg", "2a", 0, 0, 0], ["Ti", "2d", 0.5, 0, 0.5], ["Ti", "4i", 0, 0, 0.3357], ["Ti", "4j", 0.5, 0, 0.1643], ["Rh", "4h", 0, 0.2433, 0.5], ["Rh", "8l", 0, 0.2528, 0.1715]], "relaxed_in": "r²SCAN", "starting_structure": "a calculated one from the Alexandria database"}, "values": {"plasma_frequency_eV": 3.49, "rms_fermi_velocity_1e5_m_per_s": 2.63, "resistivity_times_mean_free_path_1e-16_ohm_m2": 11.6, "lowest_plasma_frequency_eV": 2.83, "highest_plasma_frequency_eV": 3.94, "resistivity_times_mean_free_path_along_best_axis_1e-16_ohm_m2": 9.62, "resistivity_times_mean_free_path_along_worst_axis_1e-16_ohm_m2": 15.8}, "ground_state": {"method": "r²SCAN", "program": "dft", "energy_above_hull_meV_per_atom": 28, "magnetic_order": "none"}, "notes_on_the_results": {"notes": ["The plasma frequency is 3.94 eV along a, 3.59 along c and 2.83 along b, with a root mean square of 3.49. On their own k-mesh, these sums have 0.99 states per eV and atom at the Fermi level.", "The resistivity times λ is 9.62 × 10⁻¹⁶ Ω m² along a, 11.1 along c and 15.8 along b, with a harmonic mean of 11.6."]}, "run_times": {"this_property": ["r²SCAN single point with band energies, 14 runs (12 atoms, 243 k-points): from 9 s (bands at 93 k-points) to 33 s (bands at 820 k-points) on 16 vCPUs (AMD EPYC), summing to 4.7 min.", "BoltzTraP2, band interpolation and Boltzmann transport, 4 runs (12 atoms, 10 bands): from 4 s (93 irreducible k-points) to 12 s (1,331 irreducible k-points) on 4 vCPUs (Intel Xeon), summing to 26 s.", "BoltzTraP2, band interpolation and Boltzmann transport (12 atoms, 10 bands, 4,098 irreducible k-points): 56 s on 32 vCPUs (AMD EPYC).", "Together these used 1.8 vCPU-hours."]}}